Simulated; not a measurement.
{"formula": "BiCu3S3", "space_group": "P2_12_12_1", "property": "the gap in a hybrid whose exact exchange follows the crystal's screening at every distance", "method": {"name": "a range-separated dielectric-dependent hybrid, starting from the crystal as relaxed in r²SCAN", "program": "dft", "run_in": "DD-RSH-CAM with spin–orbit coupling", "in_general": "DD-RSH-CAM (Chen et al., 2018, Phys. Rev. Materials 2, 073803) has full exact exchange at short range, and at long range a share 1/ε∞, by r²SCAN. Elements beyond Ni bring spin–orbit coupling, except beside some lanthanides. Zero-point motion is omitted. On 37 semiconductors without O or Cu, at measured cells, its mean error was 0.16 eV, and plain HSE06's 0.22. Many oxides' gaps are 0.5 to 1 eV too wide. The DFT code gives the permittivity, the screening and the levels. Our own scripts fit the range, and find the band edges, taking levels between the k-mesh's points from a like hybrid of shorter range.", "caveats": ["In our tests DD-RSH-CAM gives Cu₂O its measured gap, but makes those of CuCl, CuBr and CuI 0.5 to 0.8 eV too wide."]}, "notes": ["The DFT code calculated the crystal as relaxed in r²SCAN, with no atom moved, and made its orbitals self-consistent in the dielectric-dependent hybrid DD-RSH-CAM. Here its share of exact exchange falls from 100% at short range to 9.7% at long range, and the rest is PBE's. The share is half way down when two electrons are 0.38 Å apart.", "In our tests DD-RSH-CAM gives Cu₂O its measured gap, but makes those of CuCl, CuBr and CuI 0.5 to 0.8 eV too wide."], "values": {"band_gap_by_DD-RSH-CAM_in_eV": 1.67, "excess_of_the_least_direct_gap_over_the_band_gap_by_DD-RSH-CAM_in_eV": 0.11, "electronic_permittivity_by_r²SCAN": 10.29, "inverse_range_of_the_screening_in_Å⁻¹": 1.27}, "structure": {"cell": {"a": 6.659, "b": 7.73, "c": 10.46}, "sites": [["Bi", "4a", 0.1232, 0.1961, 0.263], ["Cu", "4a", 0.0256, 0.5599, 0.5417], ["Cu", "4a", 0.0645, 0.1734, 0.5962], ["Cu", "4a", 0.1282, 0.3637, 0.9145], ["S", "4a", 0.0932, 0.8088, 0.4271], ["S", "4a", 0.1019, 0.8271, 0.0585], ["S", "4a", 0.118, 0.5514, 0.7491]], "relaxed_in": "r²SCAN", "starting_structure": "a measured one from the Crystallography Open Database"}, "notes_on_the_results": {"notes": ["The share at long range is the inverse of the electronic permittivity, which by perturbation theory in r²SCAN is 10.3, the mean of the principal values 9.7, 10.1 and 11.1.", "The inverse range, μ = 1.27 Å⁻¹, is fitted to the screening, as calculated at 1230 wavevectors in the random-phase approximation on r²SCAN's bands.", "Band gap in DD-RSH-CAM, with spin–orbit coupling: 1.67 eV, indirect, from a point near k = (0, 0.08, 0) to a point near k = (0.35, 0, 0). The least direct gap is 1.78 eV, at a point near k = (0, 0.17, 0). Without the coupling the band gap is 2.04 eV. The change that the coupling makes was found on a coarser k-mesh. Here k is in the reciprocal axes of the conventional cell."]}, "run_times": {"this_calculation": ["r²SCAN DFPT permittivity and Born charges with their ground state (28 atoms, 54 k-points, 54-point k-mesh for the density and further k-points of its own for the field's response): 5.7 min on 16 vCPUs (Intel Xeon).", "RPA@r²SCAN dielectric matrix at one q-point with its ground state (28 atoms, 2 k-points, 2,246 empty bands, 100 eV screening cutoff): 1.7 min on 16 vCPUs (AMD EPYC).", "DD-RSH-CAM single point (28 atoms, 36 k-points): 6.9 min on 32 vCPUs (Intel Xeon).", "DD-RSH-CAM single point (28 atoms, 8 k-points): 2.1 min on 16 vCPUs (AMD EPYC).", "DD-RSH-CAM's screened stand-in single point with band energies (28 atoms, 36 k-points, bands at 9 k-points): 5.9 min on 32 vCPUs (AMD EPYC).", "DD-RSH-CAM's screened stand-in single point with band energies (28 atoms, 8 k-points, bands at 7 k-points): 4.2 min on 16 vCPUs (AMD EPYC).", "r²SCAN+SOC single point with band energies (28 atoms, 24 k-points, with a search for the band edges over many further k-points): 63 s on 16 vCPUs (Intel Xeon).", "DD-RSH-CAM+SOC single point (28 atoms, 8 k-points): 22 min on 32 vCPUs (Intel Xeon).", "DD-RSH-CAM's screened stand-in+SOC single point with band energies (28 atoms, 8 k-points, bands at 4 k-points): 50 min on 8 vCPUs (Intel Xeon).", "Together these used 29 vCPU-hours."]}}